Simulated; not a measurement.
{"formula": "LaPdSb", "space_group": "P6_3/mmc", "property": "band gap", "method": {"name": "HSE06, without phonons or spin–orbit coupling, but for the values that name the coupling", "program": "dft", "known_error": "In our tests HSE06 closed several narrow gaps, of up to 0.3 eV, and an optical one of 0.75 eV. A zero can also be false where the real crystal has a lower symmetry."}, "notes": ["The remaining notes are on the crystal's structure and ground state.", "A crystal with this formula and space group has been made, but this one began from another, predicted structure, and needn't have the same arrangement of atoms."], "values": {"band_gap_eV": 0.0, "band_gap_with_spin_orbit_eV": 0.0}, "structure": {"cell": {"a": 4.602, "c": 16.491}, "sites": [["La", "2a", 0, 0, 0], ["La", "2b", 0, 0, 0.25], ["Pd", "4f", "1/3", "2/3", 0.1316], ["Sb", "4f", "1/3", "2/3", 0.6208]], "relaxed_in": "r²SCAN+rVV10", "starting_structure": "a calculated one from the Alexandria database"}, "ground_state": {"method": "r²SCAN+rVV10", "program": "dft", "energy_above_hull_meV_per_atom": 6, "band_gap_eV": 0.0, "band_gap_with_spin_orbit_eV": 0.0, "magnetic_order": "none"}, "notes_on_the_results": {"notes": ["When HSE06 is made self-consistent with spin–orbit coupling, any gap is still under 0.05 eV.", "The remaining notes are on the crystal's structure and ground state.", "The crystal lies 6 meV per atom above another structure of this formula, one from the Materials Project in space group P6_3/mmc too but with its atoms arranged differently."]}, "run_times": {"this_property": ["HSE06 single point with band energies (12 atoms, 72 k-points, bands at 3 k-points): 58 s on 16 vCPUs (Intel Xeon).", "HSE06+SOC single point (12 atoms, 72 k-points): 4.3 min on 32 vCPUs (Intel Xeon).", "Together these used 2.5 vCPU-hours."]}}